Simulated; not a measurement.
{"formula": "Ca6RuO8", "space_group": "Fm-3m", "property": "surface energy and band edges", "of": {"face": "(2 1 0)", "terminations": ["O, with Ca2RuO2 at 0.24 Å beneath it as cut", "O, with Ca4O2 at 0.16 Å beneath it as cut"]}, "method": {"name": "r²SCAN on a slab", "program": "dft", "known_error": "Magnets with a gap are untested, and on ten faces of other crystals ionisation energies were on average 0.8 eV too low in r²SCAN and 0.4 eV off in HSE06, and up to 1.7 and 1.1 too low."}, "notes": ["Those differ slightly, which adds to the error of any difference between the runs, and can by itself fail a check.", "The slab was started in the crystal's magnetic order, and no other was tried at the face.", "The moments are sizes, for each element's outermost atoms, however deep those lie. Each is within a sphere whose radius is about 0.4 of its atom's shortest bond, so a change in that bond at the face changes the value by that alone.", "The cut breaks 18.1 Ca–O (2.35 to 2.39 Å) and 3.0 Ru–O (2.00 to 2.09 Å) bonds per nm², for the two new faces together.", "The slab's two sides differ, so its energy and stress are their means, and any pair of numbers is in the order of the terminations.", "The slab's atoms weren't shaken in DFT, so any distortion that orders the orbitals at the face may have been missed. In our tests with a U on six faces whose ions have a choice of orbitals, shaking lowered two surface energies, by 12 and 23%.", "The slab is bare and stoichiometric. A learned potential (PET-OMat) chose its cut and starting positions, from which r²SCAN relaxed it, with its middle held. A reconstruction may have been missed.", "The remaining notes are on the crystal's structure and ground state.", "r²SCAN can choose the wrong magnetic order, or give one to a crystal that really has none."], "caution": "The crystal's structure or ground state is in some doubt; see the notes after the results.", "structure": {"cell": {"a": 9.431}, "sites": [["Ca", "24d", 0, 0.25, 0.25], ["Ru", "4a", 0, 0, 0], ["O", "8c", 0.25, 0.25, 0.25], ["O", "24e", 0.2183, 0, 0]], "relaxed_in": "r²SCAN", "starting_structure": "a calculated one, made by putting other elements into a structure from the Materials Project or the Crystallography Open Database and relaxing it with the learned potential PET-OMat", "slab": {"atoms": 150, "thickness_A": 21.1, "surface_cell": {"a": 9.45, "b": 11.52, "gamma": 65.8}}}, "values": {"mean_surface_energy_J_per_m2": 1.27, "ionisation_energy_eV": [3.08, 2.24], "electron_affinity_eV": [2.59, 1.76], "mean_tensile_surface_stress_averaged_over_directions_N_per_m": 0.2, "outer_atoms_move_out_from_slab_middle_A": [{"O": -0.12}, {"O": -0.19}], "moment_within_spheres_of_topmost_atoms_μB": [{"Ru": 0.99}, {"Ru": 1.05}], "their_moment_within_spheres_in_the_crystal_μB": [{"Ru": 1.18}, {"Ru": 1.18}]}, "ground_state": {"method": "r²SCAN", "program": "dft", "energy_above_hull_meV_per_atom": 10, "magnetic_order": "antiferromagnetic"}, "notes_on_the_results": {"notes": ["A calculation of the band edges in HSE06 failed.", "The remaining notes are on the crystal's structure and ground state.", "In its magnetic order, a distortion strains the crystal by up to 0.5% and shifts atoms by up to 0.05 Å, which is averaged out in the structure that is given.", "Without a U, the gap in r²SCAN of a compound with moments on an open d shell can be several times too narrow.", "The ground state leaves out spin–orbit coupling, which is strong on Ru, and can change or remove the moments, and with them the order and any gap."]}, "run_times": {"this_property": ["The learned potential PET-OMat, first guess at the structure, which DFT may not use (30 atoms): 10 s on 4 vCPUs (AMD EPYC).", "The learned potential PET-OMat, screening and relaxations of candidate slabs, 5 runs: from 10 s (at most 96 atoms) to 3.0 min (at most 96 atoms, 5 faces) on 16 vCPUs, summing to 8.3 min.", "r²SCAN single point, 5 runs (spin-polarised, cell with vacuum): from 2.1 min (60 atoms, 9 k-points) to 39 min (90 atoms, 81 k-points) on 16 vCPUs (AMD EPYC), summing to 84 min.", "r²SCAN single point, 11 runs (spin-polarised): from 14 s (30 atoms, 100 k-points) to 11 min (150 atoms, 9 k-points, cell with vacuum) on 16 vCPUs (AMD EPYC), summing to 36 min.", "r²SCAN single point, 7 runs (spin-polarised, cell with vacuum): from 7.1 min (120 atoms, 25 k-points) to 75 min (180 atoms, 25 k-points) on 32 vCPUs, summing to 3.0 h.", "r²SCAN relaxation in a fixed cell, 3 runs (spin-polarised, cell with vacuum): from 19 min (60 atoms, 16 k-points, 6 steps) to 51 min (90 atoms, 36 k-points, 4 steps) on 16 vCPUs (AMD EPYC), summing to 95 min.", "r²SCAN relaxation in a fixed cell (180 atoms, 12 k-points, spin-polarised, cell with vacuum, 8 steps): 8.3 h on 32 vCPUs (AMD EPYC).", "HSE06 single point with band energies (30 atoms, 3×3×3 k-mesh, bands at 3 k-points, spin-polarised): 69 s on 16 vCPUs (AMD EPYC).", "r²SCAN single point with band energies (30 atoms, 3×3×3 k-mesh, bands at 1 k-point, spin-polarised): 21 s on 4 vCPUs (AMD EPYC).", "r²SCAN single point with band energies (180 atoms, 25 k-points, bands at 14 k-points, spin-polarised, cell with vacuum): 99 min on 32 vCPUs (Intel Xeon).", "r²SCAN single point with band energies, 2 runs (spin-polarised): 12 s (30 atoms, 75 k-points, bands at 1 k-point) and 13 min (150 atoms, 9 k-points, bands at 10 k-points, cell with vacuum) on 16 vCPUs (AMD EPYC).", "HSE06 single point (60 atoms, 9 k-points, spin-polarised, cell with vacuum): 5.1 h on 16 vCPUs (AMD EPYC).", "r²SCAN relaxation in a fixed cell, 3 runs (spin-polarised, cell with vacuum): from 4.2 min (120 atoms, 4 k-points, 7 steps) to 11 min (150 atoms, 9 k-points, 6 steps) on 16 vCPUs (AMD EPYC), summing to 21 min.", "r²SCAN relaxation in a fixed cell (120 atoms, 12 k-points, spin-polarised, cell with vacuum, 6 steps): 11 min on 32 vCPUs (AMD EPYC).", "HSE06 single point, out of memory (120 atoms, 4 k-points, spin-polarised, cell with vacuum): 23 s on 16 vCPUs (AMD EPYC).", "HSE06 single point, unfinished (90 atoms, 4 k-points, spin-polarised, cell with vacuum): 6.3 h on 32 vCPUs (AMD EPYC).", "Together these used 769 vCPU-hours.", "These runs were for 4 cuts of its faces together."]}}